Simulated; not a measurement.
{"kind": "a ferroelectric domain wall in a random alloy", "material": "Ga₀.₈₇₅Sc₀.₁₂₅N", "phase": "wurtzite (P6₃mc), whose non-polar parent has flat hexagonal layers. That phase is assumed, and needn't be the stable one, nor switch in practice", "condition": "on its own relaxed lattice", "wall": "180° wall on (11-20), the armchair inversion boundary", "method": "Plane-wave PAW DFT at 0 K, with no applied field and no zero-point energy, in the DFT code, whose builds are named with the runs below. The main method is r²SCAN+rVV10, on whose forces the structures were relaxed. The periodic cell has 240 sites and two walls, and is 24 Å long. It holds one random arrangement (number 1), with the guests spread evenly over the planes, and its lattice is the single domain's, relaxed in the host's shape. The wall's energy is the mean of four walls, from two cells in which the domains have changed places, so that the alloy's local preference for either domain cancels. One wall was then put at four places, 1.6 Å apart, which climbing elastic bands join, with the wall held flat, so that all the rows of atoms in one plane reverse together. A wall that moves row by row meets lower barriers. The learned potential PET-MAD proposed starts and steps. It relaxed 6 shaken copies of each single domain, 11 of each place of the wall and several starting paths for each band, and DFT tried the lowest. A copy of a single domain in which a row had reversed wasn't counted, though in a rich alloy one can be lower. The values in r²SCAN, PBEsol, LDA and HSE06 are single points on the main method's structures, stretched as each one's lattice of the pure host is, which tend to agree better than separate relaxations would. In a rich alloy the pure host's stretch leaves the other methods under stress. The DFT code's energies are on a shifted 2×2×1 k-mesh, at a cutoff of 540 eV (510 in HSE06). Its search for lower electronic states was on for each of those points, which were closed shells, without spin.", "numerical_checks": "One arrangement in a small cell is only a sample. Along one series of AlScN the wall's energy strayed from a smooth trend by up to about 20%. Barriers hold only for the cell that is named, since in AlN eight lone defects' effects on one changed by 100% of their mean size, on average, in a cell of twice the area.", "series": ["The 180° wall on (11-20), the armchair inversion boundary, in GaN alloyed with Sc, in arrangement 1, changing the share of its Ga that is replaced", "The 180° wall on (11-20), the armchair inversion boundary, in GaN with about 12% of its Ga replaced, in arrangement 1, changing the guests"], "lab_check": "No measured barrier or binding energy was found, nor any directly measured wall energy, so those are unchecked. The main method met five of six marks on walls' structure and gap, which were set beforehand. At GaN's (10-10) wall one domain's Ga layers lie 7.5 pm along c from the other's N layers, against a measured 8 ± 1 (7% less), and the wall expands by 4.7 pm, against 0 ± 4, which is the miss (1.7% of the planes' spacing; Labat et al., doi:10.1021/acsnano.5b03857). That plane is lower than (11-20), as is seen. The gap there is unchanged within 0.4%, where luminescence suggests a fall of 0.55% (arXiv:1607.04036). That met its mark only barely, so small changes of a gap shouldn't be trusted. In GaN with 31% Sc, the steps between facing columns are 2% larger for the metals, and 15% smaller for N, than those imaged in a film that its authors modelled at that share (arXiv:2312.08645).", "wall_energy_mJ_per_m2": {"r²SCAN+rVV10": 341, "r²SCAN": 320, "PBEsol": 314, "LDA": 342, "HSE06": 308}, "mean_barrier_of_the_three_steps_in_both_directions_mJ_per_m2": {"r²SCAN+rVV10": 275, "r²SCAN": 274, "PBEsol": 261, "LDA": 277, "HSE06": 275}, "agreement": "The methods agree on the sign of the wall's energy, and span 10% of the largest value. The methods agree on the sign of the mean barrier to one step of the wall, and span 6% of the largest value.", "frame": "The wall lies in the xy plane, with the domain A above it and B below, and a step moves it upwards, so that B grows. From the non-polar parent, A's cations are shifted against its anions towards +x, and B's towards −x, and at a 90° wall both towards +z as well. A row is a line of atoms along x.", "steps": [{"band": 1, "cations_in_the_rows_that_reverse": {"Ga": 7, "Sc": 1}, "barrier_upwards_and_downwards_eV": {"r²SCAN+rVV10": [2.039, 1.967], "r²SCAN": [2.039, 1.97], "PBEsol": [1.94, 1.871], "LDA": [2.02, 1.946], "HSE06": [2.048, 1.983]}}, {"band": 2, "cations_in_the_rows_that_reverse": {"Ga": 7, "Sc": 1}, "barrier_upwards_and_downwards_eV": {"r²SCAN+rVV10": [1.9, 1.939], "r²SCAN": [1.9, 1.939], "PBEsol": [1.825, 1.855], "LDA": [1.921, 1.942], "HSE06": [1.911, 1.941]}}, {"band": 3, "cations_in_the_rows_that_reverse": {"Ga": 7, "Sc": 1}, "barrier_upwards_and_downwards_eV": {"r²SCAN+rVV10": [2.014, 2.057], "r²SCAN": [2.019, 2.057], "PBEsol": [1.913, 1.965], "LDA": [1.985, 2.056], "HSE06": [2.026, 2.064]}}], "in_r²SCAN+rVV10": {"lattice_Å": {"a": 3.22, "c": 5.195}, "shift_between_the_domains_as_a_share_of_the_pure_host's": 0.984, "wall's_area_in_the_cell_Å2": 115.9, "pure_host's_wall_energy_mJ_per_m2": 398, "bonds_and_charges": {"about": "An ion's neighbours are the counter-ions within 1.27 times the mean of its three shortest bonds.", "in_a_single_domain": {"Ga": {"ions_by_number_of_neighbours": {"4": 105}, "shortest_mean_longest_bond_Å": [1.919, 1.951, 1.992], "least_and_most_Bader_charge": [1.64, 1.67]}, "N": {"least_and_most_Bader_charge": [-1.77, -1.66]}, "Sc": {"ions_by_number_of_neighbours": {"4": 15}, "shortest_mean_longest_bond_Å": [2.038, 2.064, 2.087], "least_and_most_Bader_charge": [1.88, 1.91]}}, "within_2.9_Å_of_the_walls": {"Ga": {"ions_by_number_of_neighbours": {"4": 56}, "shortest_mean_longest_bond_Å": [1.891, 1.946, 2.051], "least_and_most_Bader_charge": [1.64, 1.68]}, "N": {"least_and_most_Bader_charge": [-1.77, -1.66]}, "Sc": {"ions_by_number_of_neighbours": {"4": 8}, "shortest_mean_longest_bond_Å": [2.018, 2.06, 2.106], "least_and_most_Bader_charge": [1.88, 1.9]}}}}, "gap_on_the_k-mesh,_which_misses_Γ,_in_a_single_domain_and_with_the_walls_eV": {"r²SCAN+rVV10": [3.35, 3.32], "HSE06": [4.16, 4.13]}, "structure_in_r²SCAN+rVV10": {"about": "The atoms within 2.9 Å of the plane where the domains were joined, in Å.", "cell": [[10.39, 0.0, 0.0], [0.0, 11.153, 0.0], [-0.01, 2.828, 24.256]], "atoms": ["Ga -0.375 4.558 -2.434", "Ga 2.185 6.420 -2.397", "N 0.235 6.414 -2.412", "N 2.770 4.555 -2.438", "Ga -0.367 10.135 -2.416", "Ga 2.218 0.829 -2.425", "N 0.265 0.829 -2.439", "N 2.874 10.154 -2.434", "Sc 4.854 4.560 -2.426", "Ga 7.462 6.425 -2.419", "N 5.540 6.473 -2.336", "N 8.050 4.569 -2.471", "Ga 4.832 10.155 -2.466", "Ga 7.440 0.828 -2.515", "N 5.508 0.800 -2.561", "N 8.079 10.136 -2.436", "Ga -0.351 1.797 -0.875", "Ga 2.199 3.601 -0.849", "N 0.211 3.628 -0.836", "N 2.803 1.777 -0.836", "Ga -0.334 7.382 -0.839", "Ga 2.258 9.178 -0.875", "N 0.275 9.199 -0.853", "N 2.847 7.351 -0.833", "Sc 4.909 1.746 -0.843", "Ga 7.472 3.653 -0.852", "N 5.503 3.672 -0.731", "N 8.028 1.822 -0.962", "Ga 4.836 7.397 -0.827", "Ga 7.430 9.141 -0.890", "N 5.446 9.206 -0.886", "N 8.089 7.349 -0.863", "Ga 0.350 10.154 0.852", "Ga 2.912 0.794 0.854", "N -0.207 0.844 0.837", "N 2.328 10.126 0.826", "Ga 0.307 4.595 0.870", "Ga 2.920 6.392 0.864", "N -0.268 6.426 0.867", "N 2.285 4.580 0.844", "Ga 5.526 10.065 0.863", "Sc 8.083 0.814 0.839", "N 4.921 0.704 0.904", "N 7.499 10.026 0.828", "Ga 5.571 4.656 0.910", "Ga 8.139 6.415 0.847", "N 4.898 6.444 0.864", "N 7.561 4.582 0.887", "Ga 0.380 7.354 2.438", "Ga 2.951 9.207 2.402", "N -0.291 9.196 2.425", "N 2.329 7.352 2.444", "Ga 0.377 1.782 2.437", "Ga 2.929 3.666 2.417", "N -0.268 3.627 2.455", "N 2.358 1.793 2.437", "Ga 5.529 7.358 2.428", "Ga 8.148 9.184 2.415", "N 4.897 9.183 2.453", "N 7.466 7.382 2.362", "Sc 5.470 1.793 2.531", "Ga 8.167 3.620 2.474", "N 4.857 3.762 2.450", "N 7.528 1.806 2.543"]}, "run_times": ["r²SCAN+rVV10 relaxation of the unit cell, with starts or steps proposed by the learned potential PET-MAD, and its Berry phases (4 atoms): 25 s on 8 vCPUs (AMD EPYC).", "r²SCAN+rVV10 relaxations and elastic bands of a clean wall in the DFT code, with starts or steps proposed by the learned potential PET-MAD (60 atoms): 821 s on 8 vCPUs (AMD EPYC).", "r²SCAN+rVV10 single points, with a search for lower electronic states (60 atoms): 89 s on 8 vCPUs (AMD EPYC).", "r²SCAN+rVV10 relaxations of the alloy's two single domains, in the DFT code, with starts or steps proposed by the learned potential PET-MAD (240 atoms): 323 s on 16 vCPUs (AMD EPYC).", "r²SCAN+rVV10 relaxations of the alloy with the wall at one place, in the DFT code, with starts or steps proposed by the learned potential PET-MAD, 5 runs (240 atoms): 188 to 288 s each on 16 vCPUs (AMD EPYC, Intel Xeon).", "r²SCAN+rVV10 elastic bands of one step of the wall, in the DFT code, with starts or steps proposed by the learned potential PET-MAD, 3 runs (240 atoms): 1,616 to 3,007 s each on 16 vCPUs (AMD EPYC).", "r²SCAN+rVV10 single points, with a search for lower electronic states (240 atoms): 3,814 s on 16 vCPUs (Intel Xeon 6975P-C).", "r²SCAN relaxation of the unit cell, with starts or steps proposed by the learned potential PET-MAD, and its Berry phases (4 atoms): 25 s on 8 vCPUs (AMD EPYC).", "r²SCAN single points, with a search for lower electronic states (240 atoms): 3,221 s on 16 vCPUs (Intel Xeon 6975P-C).", "PBEsol relaxation of the unit cell, with starts or steps proposed by the learned potential PET-MAD, and its Berry phases (4 atoms): 22 s on 8 vCPUs (AMD EPYC).", "PBEsol single points, with a search for lower electronic states (240 atoms): 867 s on 16 vCPUs (Intel Xeon).", "LDA relaxation of the unit cell, with starts or steps proposed by the learned potential PET-MAD, and its Berry phases (4 atoms): 28 s on 8 vCPUs (AMD EPYC).", "LDA single points, with a search for lower electronic states (240 atoms): 926 s on 16 vCPUs (Intel Xeon 6975P-C).", "HSE06 relaxation of the unit cell, with starts or steps proposed by the learned potential PET-MAD (4 atoms): 28 s on 8 vCPUs (AMD EPYC).", "HSE06 single points, with a search for lower electronic states (240 atoms): 11,752 s on 32 vCPUs (Intel Xeon)."]}